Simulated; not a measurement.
{"formula": "Ag4Au3Ge", "space_group": "Immm", "property": "electric field gradients and quadrupole couplings", "method": {"name": "r²SCAN", "program": "dft", "known_error": "These runs use's own PAW data, which differ from the ground state's."}, "notes": ["The gradients are for atoms at rest. Vzz is the tensor's principal value of largest size. A coupling is the size of eQVzz/h, for the isotope's tabulated quadrupole moment Q (Stone, IAEA, INDC(NDS)-0833, 2021). A site's number counts its element's sites in the structure's order.", "Spin–orbit coupling is left out, which can move the gradients at and beside Au. In our tests it moved some heavy elements' by next to nothing, and Bi's in Bi₂Se₃ by over half."], "caution": "Some of these results are doubtful; see the notes after them.", "structure": {"cell": {"a": 4.827, "b": 4.82, "c": 12.087}, "sites": [["Ag", "4i", 0, 0, 0.2491], ["Ag", "4j", 0.5, 0, 0.1236], ["Au", "2a", 0, 0, 0], ["Au", "4j", 0.5, 0, 0.3753], ["Ge", "2c", 0.5, 0.5, 0]], "relaxed_in": "r²SCAN", "starting_structure": "a calculated one from the Alexandria database"}, "values": {"sites": {"Ag1": {"Vzz_1e21_V_per_m2": null}, "Ag2": {"Vzz_1e21_V_per_m2": 2.78, "asymmetry": 0.53}, "Au1": {"Vzz_1e21_V_per_m2": 7.25, "asymmetry": 0.28, "Vzz_axis": "along a", "isotope": "197Au", "quadrupole_coupling_size_MHz": 95.9, "highest_NQR_line_MHz": 48.6}, "Au2": {"Vzz_1e21_V_per_m2": 7.03, "asymmetry": 0.08, "Vzz_axis": "along a", "isotope": "197Au", "quadrupole_coupling_size_MHz": 93.0, "highest_NQR_line_MHz": 46.6}, "Ge": {"Vzz_1e21_V_per_m2": 3.76, "asymmetry": 0.8, "isotope": "73Ge", "quadrupole_coupling_size_MHz": 17.8, "highest_NQR_line_MHz": 2.81}}}, "ground_state": {"method": "r²SCAN", "program": "dft", "energy_above_hull_meV_per_atom": 115, "magnetic_order": "none"}, "notes_on_the_results": {"notes": ["In 10²¹ V/m², Vzz comes out as +0.08 (asymmetry 0.24) at Ag1. That isn't given as a value, since it changes much with the k-points.", "At Au1, a coarser mesh of k-points changes the gradient by 8%.", "By Löwdin's projections in the DFT code, Au1's d orbitals hold 9.78 electrons, and dxy + dx²−y² − (dxz + dyz)/2 − dz² is −0.01, with z along the axis of Vzz; Au2's d orbitals hold 9.75 electrons, and dxy + dx²−y² − (dxz + dyz)/2 − dz² is +0.03, with z along the axis of Vzz. These counts move charge from anions to cations, so they compare only between sites with like neighbours, and to about 0.03 electron. A positive imbalance makes Vzz more positive, but uneven p orbitals, which aren't counted, often outweigh it.", "The gradient at Au1 and Au2 is less sure than the known error says. Those of linear gold(I) were 11 to 38% too small, and those of square-planar gold(III) up to 1.9 mm/s off, most of all where the measured one is near zero.", "At Ag2 and Ge, a coarser mesh of k-points may change the gradient by up to a quarter, or by 0.04 × 10²¹ V/m² where it is small."]}, "run_times": {"this_property": ["r²SCAN single point with electric field gradients (8 atoms, 3,087 k-points): 84 s on 4 vCPUs (Intel Xeon).", "r²SCAN single point with electric field gradients on a coarser k-mesh as a check (8 atoms, 1,600 k-points): 92 s on 4 vCPUs (Intel Xeon).", "r²SCAN single point (8 atoms, 600 k-points): 34 s on 4 vCPUs (AMD EPYC).", "Together these used 14 vCPU-minutes."]}}